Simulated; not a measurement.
{"formula": "Tl3Cu2CdF9", "space_group": "C2", "property": "magnetic ground state among collinear orders", "method": {"name": "r²SCAN+U (U = 3 eV on Cu)", "program": "dft", "known_error": "It can choose the wrong order, or give one to a crystal that really has none, and on three antiferromagnets of divalent Cu in our tests, r²SCAN with a U made the strongest coupling 1.3 to 1.9 times the measured one. Its competing phases and elements may have used any of our builds. Put on one zero, their energies agreed within 0.13 meV per atom in nine of ten, but about one magnetic run in fifty ended in another state."}, "notes": ["The moments are spins alone, and a site's is that within a sphere whose radius is about 0.4 of its atom's shortest bond.", "A label such as F5 counts that element's sites, in the structure's order.", "The values with spin–orbit coupling rest on a further run, with no atom moved and the spins started along c. All the others leave it out.", "In our tests on five chlorides and bromides, the gap in r²SCAN with a U was up to 1.5 eV too narrow. We have tested no fluoride, whose gap may be several eV too narrow.", "Where Cu is beyond divalent, the gap and the moments can be false: r²SCAN with a U gave both to LaCuO₃, whose films are paramagnetic metals (Wang et al., arXiv:2504.07369, 2025).", "With a U, an order of the d orbitals can distort a crystal far more than it really does."], "caution": "Some of these results are doubtful; see the notes after them.", "values": {"magnetic_order": "antiferromagnetic", "kind_of_order_is_decided_in_this_method": true, "net_moment_μB_per_formula_unit": 0.0, "site_moments_μB": {"Cu": [0.8, -0.8], "F5": [0.05, -0.05], "F4": [0.04, -0.04], "F3": [0.04, -0.04]}, "with_spin_orbit": {"sizes_of_spin_moments_μB": {"Cu": 0.8}}, "without_it_on_the_same_k_points": {"sizes_of_spin_moments_μB": {"Cu": 0.8}}, "list_of_orders": [{"order": "the ground state's order (spins opposed in all of the Cu–Cu pairs at 4.01 Å, none at 4.26 Å, none at 6.03 Å and all at 6.05 Å)", "energy_meV_per_magnetic_atom": -11.6}, {"order": "spins opposed in all of the Cu–Cu pairs at 4.01 Å, none at 4.26 Å, half at 6.03 Å and none at 6.05 Å", "energy_meV_per_magnetic_atom": -11.4}, {"order": "spins opposed in all of the Cu–Cu pairs at 4.01 Å, half at 4.26 Å, 3/4 at 6.03 Å and all at 6.05 Å", "energy_meV_per_magnetic_atom": -9.4}, {"order": "spins opposed in all of the Cu–Cu pairs at 4.01 Å, all at 4.26 Å, half at 6.03 Å and all at 6.05 Å", "energy_meV_per_magnetic_atom": -7.3}, {"order": "parallel spins", "energy_meV_per_magnetic_atom": 0}]}, "structure": {"cell": {"a": 10.188, "b": 6.043, "c": 7.327, "beta": 92.11}, "sites": [["Tl", "2a", 0, 0, 0], ["Tl", "4c", 0.1682, 0.5248, 0.6734], ["Cu", "4c", 0.1614, 0.5105, 0.1612], ["Cd", "2b", 0, 0.0309, 0.5], ["F", "2a", 0, 0.4956, 0], ["F", "4c", 0.0782, 0.7731, 0.3248], ["F", "4c", 0.0872, 0.2883, 0.3161], ["F", "4c", 0.1806, 0.0143, 0.6805], ["F", "4c", 0.2376, 0.7193, 0.0031]], "relaxed_in": "r²SCAN+U (U = 3 eV on Cu)", "starting_structure": "a calculated one from the Alexandria database"}, "ground_state": {"method": "r²SCAN+U", "program": "dft", "energy_above_hull_meV_per_atom": 9}, "notes_on_the_results": {"notes": ["By their coarse meshes of k-points, the list's energies can be several meV off.", "The crystal's relaxation began in space group P-3m1 with 15 atoms in the primitive cell, and didn't keep that symmetry.", "Spins are opposed in all of the Cu–Cu pairs at 3.98 Å and in none at 4.28 Å. The spins form (100) layers 1.8 to 3.3 Å apart, two up and two down. The pairs that F bridges at over 140° are Cu–F–Cu at 3.98 Å (175°), all opposed; and Cu–F–Cu at 4.28 Å (173°), all parallel.", "This is the lowest state found from ten collinear starts. The list's distances and energies, per Cu, are from rougher runs with fewer k-points, on the structure relaxed from parallel spins. With the two compared states relaxed and with the full k-points, this state lies 12.2 meV per Cu below parallel spins. The list leaves out further states, from −7.2 up.", "The electrons with a U may settle in several states, and this is the lowest that a search found in this cell. The orbitals with a U have less symmetry than the starting structure, and the atoms were free to follow. A run that starts from free atoms' orbitals, with high parallel spins, ends instead in a metal. That lies 41 meV per atom above the lowest state that a search of the orbitals finds, with both on a starting guess that a learned potential had relaxed and DFT hadn't."]}}